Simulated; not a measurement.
{"formula": "SrEr2S4", "space_group": "Pnma", "property": "phonon spectrum", "method": {"name": "harmonic phonons by finite displacements in r²SCAN", "program": "Our DFT code for the forces and phonopy 4.13 for the interpolation, with our own scripts for the force constants and sums", "known_error": "In our tests of r²SCAN on insulators without moments, the highest optical frequency at Γ, without any longitudinal shift, was typically 1.3% from the measured one (91 crystals) and the entropy at 298 K 1.2% (62), with nine in ten within about 6 and 4%, but one soft polar mode was 30% too low."}, "notes": ["The force constants are from frozen waves at 8 distinct wavevectors, on a superlattice that is at least 7 Å across.", "The LO–TO splitting is from Born charges and ε∞ found by perturbation theory in our DFT code with r²SCAN.", "The optical frequencies at Γ are without the shift of the longitudinal modes.", "On a superlattice under 10 Å across the displacements may be off by 5% or more, since it has few of the long waves on which they rest.", "The sums over the modes are given whether or not the crystal survives to each temperature, and leave out anharmonicity and thermal expansion.", "The sums also lack the part of the 4f electrons that are held in the core.", "An instability between the calculated wavevectors could be missed, as could a weak one to a uniform strain.", "The Debye temperature is that of a Debye spectrum with the same mean frequency, and can lie far from the usual one, which rests on the sound waves.", "The dispersion's lines are in the reciprocal axes of the conventional cell, and run from Γ up to the wave that doubles the primitive cell. A point with * is interpolated, which is least sure for the lowest branches, and can make a real mode imaginary. At ζ = 0 the longitudinal modes have their shift for that direction. On a superlattice under 10 Å across, a low mode with * can be off by half or more, as one was in our test of HfVGe.", "Wavevectors q are in the reciprocal axes of the conventional cell.", "Our tests of these vibrations against measurement had no crystal with a partly filled 4f shell in the core.", "The remaining notes are on the crystal's structure and ground state.", "Er is calculated as trivalent, with its 4f electrons held in the core, so their moment and levels are left out. Its PAW file is pslibrary's, regenerated with an added f projector that was set by agreement with VASP.", "The gap in r²SCAN is usually too narrow, but the 4f levels that are left out, above all Pr's and Tb's, can really lie inside a wide gap, and make the real one narrower still."], "values": {"has_imaginary_modes": false, "highest_frequency_cm-1": 354, "optical_frequencies_at_gamma_cm-1": [43, 44, 48, 51, 53, 57, 58, 64, 65, 66, 70, 72, 74, 80, 80, 83, 87, 88, 88, 91, 95, 101, 102, 106, 112, 118, 121, 123, 126, 134, 138, 138, 141, 142, 145, 150, 154, 185, 189, 189, 190, 195, 196, 198, 198, 202, 209, 210, 215, 217, 218, 220, 220, 223, 224, 224, 226, 227, 231, 231, 238, 238, 238, 239, 243, 245, 256, 264, 264, 266, 282, 285, 290, 291, 300, 305, 309, 335, 337, 342, 350], "highest_longitudinal_frequency_at_gamma_cm-1": 354, "frequencies_at_zone_boundary_cm-1": {"q = (0, 0, 1/2)": [26, 26, 31, 31, 53, 53, 54, 54, 58, 58, 64, 64, 65, 65, 68, 68, 71, 71, 87, 87, 90, 90, 90, 90, 98, 98, 114, 114, 117, 117, 128, 128, 135, 135, 142, 142, 149, 149, 149, 149, 191, 191, 192, 192, 194, 194, 201, 201, 208, 208, 216, 216, 219, 219, 219, 219, 223, 223, 225, 225, 231, 231, 238, 238, 238, 238, 239, 239, 260, 260, 265, 265, 283, 283, 290, 290, 304, 304, 305, 305, 339, 339, 352, 352], "q = (1/2, 0, 0)": [30, 30, 32, 32, 51, 51, 54, 54, 58, 58, 62, 62, 62, 62, 71, 71, 79, 79, 86, 86, 88, 88, 90, 90, 102, 102, 110, 110, 120, 120, 130, 130, 133, 133, 141, 141, 147, 147, 152, 152, 189, 189, 189, 189, 194, 194, 202, 202, 206, 206, 212, 212, 221, 221, 222, 222, 225, 225, 227, 227, 238, 238, 238, 238, 239, 239, 242, 242, 251, 251, 263, 263, 285, 285, 289, 289, 302, 302, 311, 311, 336, 336, 346, 346], "q = (1/2, 0, 1/2)": [40, 40, 42, 42, 44, 44, 46, 46, 65, 65, 66, 66, 70, 70, 71, 71, 71, 71, 85, 85, 88, 88, 90, 90, 95, 95, 99, 99, 127, 127, 128, 128, 141, 141, 143, 143, 144, 144, 149, 149, 191, 191, 191, 191, 197, 197, 199, 199, 206, 206, 212, 212, 221, 221, 224, 224, 225, 225, 226, 226, 234, 234, 237, 237, 239, 239, 241, 241, 255, 255, 262, 262, 285, 285, 289, 289, 305, 305, 305, 305, 343, 343, 344, 344], "q = (0, 1/2, 0)": [71, 71, 75, 75, 76, 76, 76, 76, 81, 81, 83, 83, 87, 87, 89, 89, 92, 92, 93, 93, 106, 106, 106, 106, 114, 114, 128, 128, 135, 135, 138, 138, 139, 139, 146, 146, 156, 156, 158, 158, 178, 178, 181, 181, 208, 208, 209, 209, 218, 218, 219, 219, 230, 230, 234, 234, 241, 241, 242, 242, 245, 245, 247, 247, 248, 248, 262, 262, 264, 264, 267, 267, 269, 269, 276, 276, 291, 291, 296, 296, 315, 315, 316, 316], "q = (0, 1/2, 1/2)": [72, 72, 74, 74, 76, 76, 77, 77, 82, 82, 83, 83, 87, 87, 88, 88, 89, 89, 93, 93, 105, 105, 105, 105, 117, 117, 129, 129, 136, 136, 136, 136, 142, 142, 143, 143, 154, 154, 160, 160, 178, 178, 181, 181, 208, 208, 209, 209, 218, 218, 219, 219, 233, 233, 235, 235, 236, 236, 243, 243, 245, 245, 247, 247, 255, 255, 260, 260, 263, 263, 264, 264, 270, 270, 273, 273, 291, 291, 297, 297, 315, 315, 316, 316], "q = (1/2, 1/2, 0)": [72, 72, 72, 72, 77, 77, 77, 77, 82, 82, 82, 82, 88, 88, 88, 88, 94, 94, 94, 94, 106, 106, 106, 106, 120, 120, 120, 120, 136, 136, 136, 136, 143, 143, 143, 143, 158, 158, 158, 158, 180, 180, 180, 180, 209, 209, 209, 209, 220, 220, 220, 220, 231, 231, 231, 231, 241, 241, 241, 241, 248, 248, 248, 248, 254, 254, 254, 254, 265, 265, 265, 265, 273, 273, 273, 273, 294, 294, 294, 294, 315, 315, 315, 315], "q = (1/2, 1/2, 1/2)": [72, 72, 72, 72, 76, 76, 76, 76, 83, 83, 83, 83, 88, 88, 88, 88, 92, 92, 92, 92, 105, 105, 105, 105, 123, 123, 123, 123, 136, 136, 136, 136, 141, 141, 141, 141, 158, 158, 158, 158, 180, 180, 180, 180, 209, 209, 209, 209, 219, 219, 219, 219, 233, 233, 233, 233, 238, 238, 238, 238, 249, 249, 249, 249, 255, 255, 255, 255, 266, 266, 266, 266, 270, 270, 270, 270, 295, 295, 295, 295, 315, 315, 315, 315]}, "dispersion_cm-1": {"(ζ, 0, 0)": {"ζ = 0": [0, 0, 0, 43, 45, 48, 51, 53, 57, 58, 64, 65, 66, 70, 72, 74, 79, 80, 83, 87, 88, 88, 91, 95, 101, 103, 106, 118, 121, 121, 123, 126, 134, 138, 140, 141, 145, 150, 152, 154, 185, 189, 189, 190, 195, 196, 198, 198, 202, 210, 215, 217, 218, 220, 220, 223, 224, 224, 224, 226, 231, 231, 238, 238, 238, 239, 243, 245, 253, 256, 264, 266, 280, 285, 290, 291, 300, 303, 309, 313, 336, 337, 342, 350], "ζ = 1/4*": [16, 17, 30, 41, 44, 48, 52, 53, 56, 59, 63, 64, 64, 70, 72, 72, 80, 81, 85, 87, 87, 88, 89, 91, 102, 104, 107, 116, 118, 121, 126, 127, 135, 138, 139, 145, 145, 146, 150, 155, 186, 189, 189, 192, 195, 195, 195, 202, 204, 208, 214, 214, 220, 221, 221, 223, 224, 225, 225, 228, 230, 233, 238, 238, 239, 239, 242, 247, 251, 254, 263, 264, 282, 286, 289, 290, 301, 303, 310, 313, 336, 337, 343, 349], "ζ = 1/2": [30, 30, 32, 32, 51, 51, 54, 54, 58, 58, 62, 62, 62, 62, 71, 71, 79, 79, 86, 86, 88, 88, 90, 90, 102, 102, 110, 110, 120, 120, 130, 130, 133, 133, 141, 141, 147, 147, 152, 152, 189, 189, 189, 189, 194, 194, 202, 202, 206, 206, 212, 212, 221, 221, 222, 222, 225, 225, 227, 227, 238, 238, 238, 238, 239, 239, 242, 242, 251, 251, 263, 263, 285, 285, 289, 289, 302, 302, 311, 311, 336, 336, 346, 346]}, "(0, ζ, 0)": {"ζ = 0": [0, 0, 0, 43, 44, 48, 51, 53, 57, 59, 64, 65, 66, 70, 72, 74, 79, 80, 83, 87, 88, 88, 91, 95, 101, 102, 106, 112, 118, 121, 123, 126, 134, 138, 138, 141, 143, 145, 150, 154, 185, 189, 190, 195, 196, 198, 198, 202, 209, 210, 215, 217, 218, 220, 220, 223, 224, 224, 226, 227, 231, 231, 238, 238, 238, 239, 243, 245, 256, 264, 264, 266, 282, 285, 290, 291, 300, 305, 309, 313, 335, 337, 342, 350], "ζ = 1/4*": [50, 53, 59, 63, 64, 66, 68, 69, 75, 80, 82, 83, 83, 84, 88, 90, 95, 98, 98, 102, 105, 105, 108, 114, 117, 117, 119, 122, 123, 124, 126, 128, 131, 134, 134, 138, 138, 140, 140, 143, 182, 185, 186, 192, 204, 206, 212, 213, 216, 218, 224, 225, 225, 226, 228, 230, 232, 232, 234, 236, 237, 238, 240, 242, 247, 248, 252, 253, 260, 266, 267, 270, 272, 277, 278, 281, 288, 293, 293, 303, 323, 323, 325, 326], "ζ = 1/2": [71, 71, 75, 75, 76, 76, 76, 76, 81, 81, 83, 83, 87, 87, 89, 89, 92, 92, 93, 93, 106, 106, 106, 106, 114, 114, 128, 128, 135, 135, 138, 138, 139, 139, 146, 146, 156, 156, 158, 158, 178, 178, 181, 181, 208, 208, 209, 209, 218, 218, 219, 219, 230, 230, 234, 234, 241, 241, 242, 242, 245, 245, 247, 247, 248, 248, 262, 262, 264, 264, 267, 267, 269, 269, 276, 276, 291, 291, 296, 296, 315, 315, 316, 316]}, "(0, 0, ζ)": {"ζ = 0": [0, 0, 0, 43, 44, 48, 51, 53, 57, 58, 64, 65, 66, 70, 72, 74, 79, 80, 83, 87, 88, 88, 91, 96, 101, 102, 106, 112, 118, 121, 125, 126, 136, 138, 138, 141, 143, 145, 150, 154, 189, 189, 190, 195, 196, 198, 198, 202, 208, 209, 215, 217, 218, 220, 220, 223, 223, 224, 224, 226, 227, 231, 231, 238, 238, 238, 239, 245, 256, 264, 264, 266, 282, 284, 290, 291, 300, 305, 305, 309, 335, 342, 350, 354], "ζ = 1/4*": [13, 16, 28, 37, 44, 49, 50, 57, 58, 61, 63, 65, 66, 68, 70, 72, 76, 77, 86, 87, 88, 88, 89, 91, 98, 103, 109, 114, 116, 121, 125, 128, 135, 135, 142, 143, 144, 144, 150, 153, 190, 190, 191, 194, 194, 196, 200, 202, 208, 209, 215, 217, 218, 219, 220, 222, 223, 224, 224, 226, 231, 231, 232, 238, 238, 239, 240, 243, 257, 262, 265, 266, 282, 283, 290, 291, 302, 305, 305, 307, 336, 342, 351, 353], "ζ = 1/2": [26, 26, 31, 31, 53, 53, 54, 54, 58, 58, 64, 64, 65, 65, 68, 68, 71, 71, 87, 87, 90, 90, 90, 90, 98, 98, 114, 114, 117, 117, 128, 128, 135, 135, 142, 142, 149, 149, 149, 149, 191, 191, 192, 192, 194, 194, 201, 201, 208, 208, 216, 216, 219, 219, 219, 219, 223, 223, 225, 225, 231, 231, 238, 238, 238, 238, 239, 239, 260, 260, 265, 265, 283, 283, 290, 290, 304, 304, 305, 305, 339, 339, 352, 352]}}, "density_of_states": {"bin_width_cm-1": 20, "percent_of_modes": [0, 1, 3, 10, 11, 7, 10, 5, 0, 5, 8, 12, 8, 7, 5, 3, 2, 1]}, "mean_frequency_cm-1": 177, "mean_frequency_by_element_cm-1": {"Sr": 109, "Er": 107, "S": 230}, "debye_temperature_of_the_mean_frequency_K": 340, "widest_gap_cm-1": 18, "branch_groups": [{"branches": 40, "range_cm-1": [0, 160], "kinetic_energy_percent": {"Er": 54, "Sr": 29, "S": 17}}, {"branches": 44, "range_cm-1": [178, 354], "kinetic_energy_percent": {"S": 94}}], "zero_point_energy_meV_per_atom": 33.0, "vibrational_free_energy_meV_per_atom": {"50 K": 32, "100 K": 29, "200 K": 10, "298 K": -19, "600 K": -151, "1000 K": -386}, "vibrational_entropy_J_per_K_mol_atoms": {"50 K": 3.6, "100 K": 11.2, "200 K": 24.0, "298 K": 33.0, "600 K": 49.7, "1000 K": 62.3}, "isochoric_heat_capacity_J_per_K_mol_atoms": {"50 K": 7.0, "100 K": 15.0, "200 K": 21.4, "298 K": 23.2, "600 K": 24.5, "1000 K": 24.8}, "isochoric_specific_heat_at_298_K_J_per_g_K": 0.295, "mean_on_site_force_constant_N_per_m": {"Sr": 67, "Er": 142, "S": 106}, "rms_displacement_along_one_axis_at_298_K_Å": {"Sr": 0.098, "Er": 0.083, "S": 0.089}, "rms_displacement_along_one_axis_at_0_K_Å": {"Sr": 0.044, "Er": 0.034, "S": 0.051}, "rms_displacement_by_axis_at_298_K_Å": {"Sr": {"a": 0.107, "b": 0.088, "c": 0.099}, "Er": {"a": 0.089, "b": 0.078, "c": 0.083}, "S": {"a": 0.094, "b": 0.083, "c": 0.09}}}, "structure": {"cell": {"a": 11.975, "b": 3.95, "c": 14.222}, "sites": [["Sr", "4c", 0.2412, 0.25, 0.1627], ["Er", "4c", 0.0649, 0.25, 0.3895], ["Er", "4c", 0.0819, 0.25, 0.8999], ["S", "4c", 0.0867, 0.25, 0.5773], ["S", "4c", 0.2941, 0.25, 0.8288], ["S", "4c", 0.3722, 0.25, 0.5276], ["S", "4c", 0.475, 0.25, 0.2841]], "relaxed_in": "r²SCAN", "starting_structure": "a calculated one from the Materials Project"}, "ground_state": {"method": "r²SCAN", "program": "our DFT code", "energy_above_hull_meV_per_atom": 0, "magnetic_order_without_4f_moments": "none"}, "notes_on_the_results": {"notes": ["The zone's boundary is listed only where a wave doubles the cell. The softest mode there has 63% of its kinetic energy on Er, 22% on S and 15% on Sr, and moves the atoms mostly along a."]}, "run_times": {"this_property": ["Our DFT code, r²SCAN single point, 115 runs: from 22 s (28 atoms, 48 k-points) to 1.9 min (56 atoms, 24 k-points) on 16 vCPUs (AMD EPYC), summing to 2.2 h.", "Our DFT code, r²SCAN DFPT permittivity and Born charges with their ground state (28 atoms, 24 k-points, 160-point k-mesh for the field's response in a reduced basis): 11 min on 16 vCPUs (AMD EPYC).", "phonopy, phonon spectrum and thermal properties from given force constants (28 atoms): 6 s on 4 vCPUs (AMD EPYC).", "phonopy, phonon density of states from given force constants (28 atoms): 3 s on 4 vCPUs (AMD EPYC).", "phonopy, phonon dispersion from given force constants (28 atoms): 3 s on 4 vCPUs (AMD EPYC).", "Together these used 38 vCPU-hours."]}}